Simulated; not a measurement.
{"formula": "BaMg5As4", "space_group": "P-3m1", "property": "phonon spectrum", "method": {"name": "harmonic phonons by finite displacements in r²SCAN", "program": "The DFT code for the forces and phonopy 4.13 for the interpolation, with our own scripts for the force constants and sums", "known_error": "In our tests of r²SCAN on insulators without moments, the highest optical frequency at Γ, without any longitudinal shift, was typically 1.3% from the measured one (91 crystals) and the entropy at 298 K 1.2% (62), with nine in ten within about 6 and 4%, but one soft polar mode was 30% too low."}, "notes": ["The force constants are from frozen waves at 8 distinct wavevectors, on a superlattice that is at least 17 Å across.", "The LO–TO splitting is from Born charges and ε∞ found by perturbation theory with r²SCAN.", "The optical frequencies at Γ are without the shift of the longitudinal modes.", "The sums over the modes are given whether or not the crystal survives to each temperature, and leave out anharmonicity and thermal expansion.", "An instability between the calculated wavevectors could be missed, as could a weak one to a uniform strain.", "The Debye temperature is that of a Debye spectrum with the same mean frequency, and can lie far from the usual one, which rests on the sound waves.", "The dispersion's lines are in the reciprocal axes of the conventional cell, and run from Γ up to the wave that doubles the primitive cell. A point with * is interpolated, which is least sure for the lowest branches, and can make a real mode imaginary. At ζ = 0 the longitudinal modes have their shift for that direction.", "The remaining notes are on the crystal's structure and ground state.", "The gap in r²SCAN is typically 20 to 30% too narrow, by our tests."], "structure": {"cell": {"a": 4.373, "c": 14.499}, "sites": [["Ba", "1a", 0, 0, 0], ["Mg", "1b", 0, 0, 0.5], ["Mg", "2d", "1/3", "2/3", 0.2051], ["Mg", "2d", "1/3", "2/3", 0.6627], ["As", "2d", "1/3", "2/3", 0.3931], ["As", "2d", "1/3", "2/3", 0.8507]], "relaxed_in": "r²SCAN", "starting_structure": "a calculated one, made by putting other elements into a structure from the Materials Project or the Crystallography Open Database and relaxing it with the learned potential PET-OMat"}, "values": {"has_imaginary_modes": false, "highest_frequency_cm-1": 334, "optical_frequencies_at_gamma_cm-1": [60, 60, 65, 65, 101, 101, 103, 107, 107, 107, 127, 127, 154, 167, 202, 245, 253, 253, 254, 254, 260, 274, 274, 274, 274, 277, 291], "highest_longitudinal_frequency_at_gamma_cm-1": 303, "frequencies_at_zone_boundary_cm-1": {"A": [26, 26, 40, 40, 53, 63, 79, 79, 93, 93, 110, 110, 127, 127, 139, 157, 176, 230, 246, 253, 253, 254, 254, 263, 274, 274, 275, 275, 291, 291], "L": [65, 77, 78, 84, 86, 93, 111, 118, 119, 127, 129, 135, 138, 152, 164, 166, 171, 171, 207, 214, 223, 231, 240, 242, 270, 272, 288, 291, 306, 333], "M": [68, 70, 75, 82, 86, 109, 111, 117, 119, 126, 127, 128, 140, 151, 163, 166, 168, 174, 207, 214, 223, 232, 240, 242, 270, 272, 289, 290, 304, 334]}, "dispersion_cm-1": {"(ζ, 0, 0)": {"ζ = 0": [0, 0, 0, 60, 60, 65, 65, 101, 103, 107, 107, 107, 111, 127, 150, 154, 167, 202, 245, 253, 253, 254, 260, 272, 275, 275, 275, 277, 291, 303], "ζ = 1/4": [47, 56, 73, 74, 78, 90, 95, 108, 118, 119, 121, 127, 135, 139, 149, 150, 163, 168, 220, 223, 237, 241, 246, 246, 271, 272, 287, 296, 303, 319], "ζ = 1/2": [68, 70, 75, 82, 86, 109, 111, 117, 119, 126, 127, 128, 140, 151, 163, 166, 168, 174, 207, 214, 223, 232, 240, 242, 270, 272, 289, 290, 304, 334]}, "(ζ, ζ, 0)": {"ζ = 0": [0, 0, 0, 60, 60, 65, 65, 101, 103, 107, 107, 107, 111, 127, 150, 154, 167, 202, 245, 253, 253, 254, 260, 272, 275, 275, 275, 277, 291, 303], "ζ = 1/3*": [80, 82, 82, 90, 98, 98, 115, 128, 128, 135, 135, 140, 157, 158, 163, 163, 167, 167, 202, 202, 217, 217, 237, 241, 273, 276, 288, 288, 303, 303], "ζ = 1/2": [68, 70, 75, 82, 86, 109, 111, 117, 119, 126, 127, 128, 140, 151, 163, 166, 168, 174, 207, 214, 223, 232, 240, 242, 270, 272, 289, 290, 304, 334]}, "(0, 0, ζ)": {"ζ = 0": [0, 0, 0, 60, 60, 65, 65, 101, 101, 103, 107, 107, 115, 127, 127, 167, 174, 231, 245, 253, 253, 254, 254, 264, 275, 275, 275, 275, 291, 291], "ζ = 1/4*": [16, 16, 29, 49, 49, 73, 73, 85, 97, 97, 109, 109, 127, 127, 129, 163, 176, 230, 246, 253, 253, 254, 254, 263, 274, 274, 275, 275, 291, 291], "ζ = 1/2": [26, 26, 40, 40, 53, 63, 79, 79, 93, 93, 110, 110, 127, 127, 139, 157, 176, 230, 246, 253, 253, 254, 254, 263, 274, 274, 275, 275, 291, 291]}}, "density_of_states": {"bin_width_cm-1": 20, "percent_of_modes": [0, 1, 2, 8, 9, 9, 13, 8, 9, 0, 6, 6, 8, 7, 8, 4, 1]}, "mean_frequency_cm-1": 174, "mean_frequency_by_element_cm-1": {"Ba": 88, "Mg": 217, "As": 143}, "debye_temperature_of_the_mean_frequency_K": 335, "widest_gap_cm-1": 0, "zero_point_energy_meV_per_atom": 32.4, "vibrational_free_energy_meV_per_atom": {"50 K": 32, "100 K": 28, "200 K": 10, "298 K": -19, "600 K": -152, "1000 K": -386}, "vibrational_entropy_J_per_K_mol_atoms": {"50 K": 3.3, "100 K": 11.0, "200 K": 24.0, "298 K": 33.0, "600 K": 49.8, "1000 K": 62.4}, "isochoric_heat_capacity_J_per_K_mol_atoms": {"50 K": 7.0, "100 K": 15.3, "200 K": 21.5, "298 K": 23.3, "600 K": 24.5, "1000 K": 24.8}, "isochoric_specific_heat_at_298_K_J_per_g_K": 0.417, "mean_on_site_force_constant_N_per_m": {"Ba": 70, "Mg": 75, "As": 105}, "rms_displacement_along_one_axis_at_298_K_Å": {"Ba": 0.097, "Mg": 0.115, "As": 0.093}, "rms_displacement_along_one_axis_at_0_K_Å": {"Ba": 0.039, "Mg": 0.062, "As": 0.043}, "rms_displacement_by_axis_at_298_K_Å": {"Ba": {"c": 0.099, "perpendicular to c": 0.096}, "Mg": {"c": 0.112, "perpendicular to c": 0.117}, "As": {"c": 0.092, "perpendicular to c": 0.093}}}, "ground_state": {"method": "r²SCAN", "program": "dft", "energy_above_hull_meV_per_atom": 27, "magnetic_order": "none"}, "notes_on_the_results": {"notes": ["The zone's boundary is listed only where a wave doubles the cell. The softest mode there has 48% of its kinetic energy on As, 38% on Ba and 14% on Mg, and moves the atoms mostly perpendicular to c. Ba moves furthest.", "The spectrum has no gap wider than 6 cm⁻¹."]}, "run_times": {"this_property": ["r²SCAN single point (10 atoms, 192 k-points): 15 s on 4 vCPUs (AMD EPYC).", "r²SCAN single point, 75 runs: from 11 s (10 atoms, 192 k-points) to 1.9 min (40 atoms, 48 k-points) on 16 vCPUs, summing to 62 min.", "r²SCAN DFPT permittivity and Born charges with their ground state (10 atoms, 72 k-points, 300-point k-mesh for the density and further k-points of its own for the field's response): 36 s on 16 vCPUs (AMD EPYC).", "phonopy, phonon spectrum and thermal properties from given force constants (10 atoms): 4 s on 4 vCPUs (AMD EPYC).", "phonopy, phonon density of states from given force constants (10 atoms): 3 s on 4 vCPUs (AMD EPYC).", "phonopy, phonon dispersion from given force constants (10 atoms): 2 s on 4 vCPUs (AMD EPYC).", "Together these used 17 vCPU-hours."]}}